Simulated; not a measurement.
{"formula": "Mg14NiMnO16", "space_group": "P4/mmm", "property": "orbital make-up of the electronic states", "method": {"name": "r²SCAN+U (U = 2.4 eV on Ni and 1.7 eV on Mn), with Löwdin's projections of the states", "program": "our DFT code", "known_error": "In our tests on eleven compounds of Cr to Ni, VASP's U, which acts on other orbitals than our DFT code's, gave the d states 1 to 9 points more of the valence edge, in one made the lowest empty state another band's, and moved the d states' centre up by up to 0.4 eV and the anion's p down by up to 0.6 in the five where those were compared, while another choice of orbitals often changes a share by 10 to 60% of itself."}, "notes": ["Our DFT code projects the states on free atoms' orbitals, made orthogonal by Löwdin's method, and our own script averages over energy, so counts and shares are approximate.", "A shell's centre is the mean energy of the middle 80% of its filled states, over all its element's atoms, and its marks are the means around their 10% and 90% points. Its count includes its share of the bonds, so a formally empty shell has one too.", "What a shell has below the lowest energy that is counted, as in the 2s bands of N, O and F, is left out, so its count can be short.", "Energies are from the valence-band top, and states are counted down to −12 eV. A shell may have gaps between its marks, so its centre is a mean and needn't be a level. Weight in a distant band can pull a mark far out, and the centre too.", "The U lowers the filled states of the shell that it acts on and raises the empty ones, so these figures depend on its size.", "The shares of the highest filled and the lowest empty state are means over any states that are degenerate with them. Those within 0.3 eV can differ, since a flatter band nearby can outweigh that state.", "The rest of the states lies in shells that aren't named, such as most elements' outer s, or in no orbital, as between the atoms. Most metals' empty p shells aren't projected on, so their neighbours' counts and shares take in part of that weight.", "The remaining notes are on the crystal's structure and ground state.", "In our tests on oxides, the gap in r²SCAN with a U missed measured ones by 0.5 eV on average, and was about as often too wide as too narrow.", "r²SCAN+U can choose the wrong magnetic order, or give one to a crystal that really has none."], "caution": "The crystal's structure or ground state is in some doubt; see the notes after the results.", "structure": {"cell": {"a": 8.443, "c": 4.223}, "sites": [["Mg", "2e", 0, 0.5, 0.5], ["Mg", "4k", 0.2483, 0.2483, 0.5], ["Mg", "4l", 0.2487, 0, 0], ["Mg", "4n", 0.2476, 0.5, 0], ["Ni", "1b", 0, 0, 0.5], ["Mn", "1d", 0.5, 0.5, 0.5], ["O", "1a", 0, 0, 0], ["O", "1c", 0.5, 0.5, 0], ["O", "2f", 0, 0.5, 0], ["O", "4j", 0.2499, 0.2499, 0], ["O", "4m", 0.2499, 0, 0.5], ["O", "4o", 0.2423, 0.5, 0.5]], "relaxed_in": "r²SCAN+U (U = 2.4 eV on Ni and 1.7 eV on Mn)", "starting_structure": "a calculated one from the Materials Project"}, "values": {"filled_shells": {"Ni 3d": {"electrons_per_atom": 8.2, "centre_eV": -4.05, "lower_mark_eV": -6.5, "upper_mark_eV": -2.2}, "Mn 3d": {"electrons_per_atom": 5.2, "centre_eV": -2.58, "lower_mark_eV": -5.6, "upper_mark_eV": -0.2}, "O 2p": {"electrons_per_atom": 5.5, "centre_eV": -3.97, "lower_mark_eV": -6.0, "upper_mark_eV": -2.5}}, "shares_within_0.3_eV_of_the_valence_band_top_percent": {"Mn 3d": 57, "O 2p": 39, "the rest": 4}, "shares_within_0.3_eV_of_the_conduction_band_bottom_percent": {"Ni 3d": 83, "O 2p": 13, "the rest": 4}, "shares_of_the_highest_filled_state_percent": {"Mn 3d": 55, "O 2p": 42, "the rest": 4}, "shares_of_the_lowest_empty_state_percent": {"Ni 3d": 84, "O 2p": 12, "the rest": 4}}, "ground_state": {"method": "r²SCAN+U", "program": "our DFT code", "energy_above_hull_meV_per_atom": 9, "magnetic_order": "antiferromagnetic"}, "notes_on_the_results": {"notes": ["The remaining notes are on the crystal's structure and ground state.", "The lowest calculated mixture of competing phases rests on the fitted energy of Ni, with which that metal's compounds are usually off by 0.1 eV for each of its atoms, and seldom by over 0.3. Alloys and other metal-rich compounds of Ni are left out in r²SCAN+U, and one of them might lower the mixture."]}, "run_times": {"this_property": ["Our DFT code, r²SCAN+U single point with density of states (64 atoms, 3×3×3 k-mesh, 7×7×7 k-mesh for the density of states, spin-polarised): 1.8 min on 16 vCPUs (AMD EPYC)."]}}